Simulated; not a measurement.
{"formula": "AgCuF5", "space_group": "C2/m", "property": "electric field gradients and quadrupole couplings", "method": {"name": "r²SCAN+U+rVV10 (U = 3 eV on Cu)", "program": "dft", "known_error": "In our tests on 74 crystals, none a known magnet or with a U, 83 quadrupole couplings lay typically 10% from the measured ones, but small ones can be far off, and in four salts with nearly degenerate d orbitals Fe's Mössbauer splittings were mostly 1.6 to 3 times too large."}, "notes": ["The gradients are for atoms at rest. Vzz is the tensor's principal value of largest size. A coupling is the size of eQVzz/h, for the isotope's tabulated quadrupole moment Q (Stone, IAEA, INDC(NDS)-0833, 2021). A site's number counts its element's sites in the structure's order.", "The gradients are those of the magnetic state, whose order, uneven filling of the orbitals or slight distortion can give a site a gradient or an asymmetry that the structure's symmetry forbids. Where it makes a site's atoms differ, the largest is given. An NQR line leaves out the hyperfine field of that order, which would split it.", "The remaining notes are on the crystal's structure and ground state.", "r²SCAN+U+rVV10 can choose the wrong magnetic order, or give one to a crystal that really has none.", "Where Cu is beyond divalent, the gap and the moments can be false: r²SCAN with a U gave both to LaCuO₃, whose films are paramagnetic metals (Wang et al., arXiv:2504.07369, 2025).", "With a U, an order of the d orbitals can distort a crystal far more than it really does."], "caution": "The crystal's structure or ground state is in some doubt; see the notes after the results.", "values": {"sites": {"Ag": {"Vzz_1e21_V_per_m2": -11.0, "asymmetry": 0.27}, "Cu1": {"Vzz_1e21_V_per_m2": 5.64, "asymmetry": 0.12, "Vzz_axis": "towards a neighbouring F", "isotope": "63Cu", "quadrupole_coupling_size_MHz": 30.0, "highest_NQR_line_MHz": 15.0}, "Cu2": {"Vzz_1e21_V_per_m2": 6.75, "asymmetry": 0.06, "Vzz_axis": "towards a neighbouring F", "isotope": "63Cu", "quadrupole_coupling_size_MHz": 35.9, "highest_NQR_line_MHz": 18.0}, "F1": {"Vzz_1e21_V_per_m2": 15.5, "asymmetry": 0.5}, "F2": {"Vzz_1e21_V_per_m2": 17.9, "asymmetry": 0.43}, "F3": {"Vzz_1e21_V_per_m2": 15.8, "asymmetry": 0.45}}}, "structure": {"cell": {"a": 10.616, "b": 5.586, "c": 7.148, "beta": 110.71}, "sites": [["Ag", "4i", 0.3634, 0, 0.1817], ["Cu", "2a", 0, 0, 0], ["Cu", "2c", 0, 0, 0.5], ["F", "4i", 0.0634, 0, 0.2825], ["F", "8j", 0.1291, 0.2403, 0.6152], ["F", "8j", 0.1298, 0.2389, 0.0187]], "relaxed_in": "r²SCAN+U+rVV10 (U = 3 eV on Cu)", "starting_structure": "a calculated one from the Alexandria database"}, "ground_state": {"method": "r²SCAN+U+rVV10", "program": "dft", "energy_above_hull_meV_per_atom": 42, "magnetic_order": "ferrimagnetic"}, "notes_on_the_results": {"notes": ["By Löwdin's projections, Cu1's d orbitals hold 8.81 electrons, and dxy + dx²−y² − (dxz + dyz)/2 − dz² is +0.12, with z along the axis of Vzz; Cu2's d orbitals hold 8.79 electrons, and dxy + dx²−y² − (dxz + dyz)/2 − dz² is +0.12, with z along the axis of Vzz. These counts move charge from anions to cations, so they compare only between sites with like neighbours, and to about 0.03 electron. A positive imbalance makes Vzz more positive, but uneven p orbitals, which aren't counted, often outweigh it.", "The remaining notes are on the crystal's structure and ground state.", "The crystal's relaxation began in space group Cmcm with 14 atoms in the primitive cell, and didn't keep that symmetry.", "Another structure of this formula, one built by analogy with a form of CuAuF₅, in space group P-1, lies 33 meV per atom below the crystal.", "The electrons with a U may settle in several states, and this is the lowest that a search found in this cell.", "The crystal has moments on Ag, which has no U, and in our tests on such compounds so narrow a gap in r²SCAN+U+rVV10 was typically a seventh of HSE06's."]}, "run_times": {"this_property": ["r²SCAN+U+rVV10 single point with electric field gradients (28 atoms, 120 k-points, spin-polarised): 86 s on 16 vCPUs (AMD EPYC).", "r²SCAN+U+rVV10 single point (28 atoms, 120 k-points, spin-polarised): 93 s on 16 vCPUs (AMD EPYC).", "Together these used 48 vCPU-minutes."]}}